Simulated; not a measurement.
{"formula": "Cu2Al2Te3Se", "space_group": "C2", "property": "surface energy and band edges", "of": {"face": "(1 1 0)", "terminations": ["Cu, with Te at 0.55 Å beneath it as cut", "Te, with Al at 0.78 Å beneath it as cut"]}, "method": {"name": "r²SCAN+rVV10 on a slab, with HSE06 for the band edges that are marked so", "program": "dft", "known_error": "In our tests on ten faces, ionisation energies were on average 0.4 eV off in HSE06 and 0.8 in r²SCAN, and up to 1.1 and 1.7 too low (MgO), and seven faces' affinities 0.3 and 0.4 eV off on average, and up to 0.9 and 1.2; the surface energy is untested."}, "notes": ["The cut breaks 7.7 Cu–Te (2.56 to 2.58 Å) and 2.6 Al–Te (2.62 Å) bonds per nm², for the two new faces together.", "The slab's two sides differ, so its energy and stress are their means, and any pair of numbers is in the order of the terminations.", "The slab is bare and stoichiometric. A learned potential (PET-OMat) chose its cut and starting positions, from which r²SCAN+rVV10 relaxed it, with its middle held. A reconstruction may have been missed.", "The values leave out spin–orbit coupling.", "The remaining notes are on the crystal's structure and ground state.", "r²SCAN+rVV10 puts Cu's and Ag's filled d levels too high, so such a compound's gap is typically 0.6 to 1.1 eV too narrow, and can close."], "caution": "Some of these results are doubtful; see the notes after them.", "structure": {"cell": {"a": 13.076, "b": 5.901, "c": 5.909, "beta": 116.39}, "sites": [["Cu", "4c", 0.1195, 0, 0.8569], ["Al", "4c", 0.1204, 0.474, 0.3827], ["Te", "2a", 0, 0.7421, 0], ["Te", "4c", 0.2498, 0.7359, 0.7594], ["Se", "2b", 0, 0.236, 0.5]], "relaxed_in": "r²SCAN+rVV10", "starting_structure": "a calculated one from the Open Quantum Materials Database", "slab": {"atoms": 32, "thickness_A": 21.1, "surface_cell": {"a": 5.91, "b": 7.17, "gamma": 113.9}}}, "values": {"mean_surface_energy_J_per_m2": 0.55, "ionisation_energy_eV": [4.94, 5.18], "electron_affinity_eV": [3.53, 3.76], "ionisation_energy_hse06_eV": [5.43, 5.63], "electron_affinity_hse06_eV": [3.38, 3.58], "mean_tensile_surface_stress_averaged_over_directions_N_per_m": 0.4, "outer_atoms_move_out_from_slab_middle_A": [{"Cu": -1.11}, {"Te": -0.07}]}, "ground_state": {"method": "r²SCAN+rVV10", "program": "dft", "energy_above_hull_meV_per_atom": 13, "magnetic_order": "none"}, "notes_on_the_results": {"notes": ["Relaxing moves Cu atoms by up to 1.3 Å, so the values are of a face that has rearranged, and may no longer end as it was cut.", "Another cut of this face gives 0.55 J/m², as the mean of its two sides."]}, "run_times": {"this_property": ["The learned potential PET-OMat, first guess at the structure, which DFT may not use (8 atoms): 10 s on 4 vCPUs (Intel Xeon).", "The learned potential PET-OMat, screening and relaxations of candidate slabs, 3 runs (at most 128 atoms): from 38 s (1 face) to 3.4 min (15 faces) on 16 vCPUs, summing to 4.9 min.", "r²SCAN+rVV10 single point, 12 runs (12 k-points, cell with vacuum): from 18 s (24 atoms) to 31 s (32 atoms) on 16 vCPUs (AMD EPYC), summing to 4.9 min.", "r²SCAN+rVV10 single point, 7 runs: from 12 s (8 atoms, 60 k-points) to 44 s (24 atoms, 6 k-points, cell with vacuum) on 4 vCPUs (AMD EPYC), summing to 3.1 min.", "r²SCAN+rVV10 relaxation in a fixed cell, 8 runs (9 k-points, cell with vacuum): from 29 s (24 atoms, 5 steps) to 41 s (32 atoms, 5 steps) on 16 vCPUs (AMD EPYC), summing to 4.6 min.", "r²SCAN+rVV10 single point with band energies, 4 runs (32 atoms, 12 k-points, bands at 29 k-points, cell with vacuum): 65 to 73 s each on 16 vCPUs (AMD EPYC), summing to 4.7 min.", "r²SCAN+rVV10 single point with band energies, 2 runs (8 atoms, bands at 1 k-point): 9 s (32 k-points) and 13 s (75 k-points) on 4 vCPUs (AMD EPYC).", "HSE06 single point with band energies (8 atoms, 75 k-points, bands at 3 k-points): 38 s on 16 vCPUs (AMD EPYC).", "HSE06 single point, 4 runs (24 atoms, 6 k-points, cell with vacuum): 8.3 to 9.1 min each on 16 vCPUs (AMD EPYC), summing to 35 min.", "Together these used 15 vCPU-hours.", "These runs were for 4 cuts of its faces together."]}}